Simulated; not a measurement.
{"fragment": "Ni(CH2CHCH2)Cp", "formula": "NiC8H10", "covered_by": "CH3*, 5 in the cell, or 5.3 a nm²", "abbreviations": {"Cp": "cyclopentadienyl, C5H5"}, "face": "NiAl(110)", "about": "Part of a network of reactions for the thermal atomic layer deposition of NiAl on itself. The slab was cut from the crystal at rev-vdW-DF2's lattice (a = 2.881 Å), and is 6.2 Å thick, with its lowest 50% of atoms held and Al and Ni outermost. In rev-vdW-DF2 it had the lowest surface energy of 8 endings of 5 low-index faces that aren't polar, each in its smallest cell, at chemical potentials midway between those of the film's equilibria with its two neighbouring solids. In rev-vdW-DF2's tests of this slab with Cl, CO and an adatom, a finer k-mesh than the energies' moved an energy of adsorption by up to 0.02 eV (1.2%), a wider cell (where the site was the same) by 0.01 eV (1.1%), and more held layers by 0.04 eV (2.9%), where the percentages are of those energies' mean size.", "method": "Plane-wave PAW DFT in our DFT code. rev-vdW-DF2 made the structures and vibrations, from starts that learned potentials proposed, and r²SCAN+rVV10, optB88-vdW and RPBE are single points on those structures. optB88-vdW is close kin to rev-vdW-DF2, so their agreement shows little. RPBE has no dispersion, so it binds large fragments too weakly, to the slab and to each other. A star marks what is adsorbed. Energies are electronic, with no zero-point energy unless they say so. PET-MAD ran with D3 dispersion. The slab is Al32Ni32, with its lowest 32 atoms held, in a cell of 0.94 nm² by 27.5 Å, with a dipole correction. Its k-mesh is 2×2 shifted for structures and 3×3 for energies, which are extrapolated from a Gaussian smearing of 0.2 eV. Each energy had a search for lower electronic states. rev-vdW-DF2's also tested for a magnet, and the other methods have spin only where it found one. In a bond or a structure the slab's atoms are marked (s) and the layer's (l), and z is from the slab's highest atom under the layer alone. Atoms count as bonded within 1.22 times the sum of their covalent radii plus 0.1 Å, and hollows of different stacking aren't told apart. Wavenumbers are with the slab held still, so by the reduced mass the stretch of a bond to one of its atoms is too low, by up to about half where that atom is much the lighter. The layer is held still too, so the stretch of a heavy atom's bond to one of its light atoms can be several times too low. The layer's copies are spectators, and whatever the equation names is added to them. Every structure has that same count, which stay whole on the slab but are arranged anew, and its energy is taken against the layer alone, as its own search arranged it, which needn't be the lowest way. What is added can squeeze the spectators into the rest of a small cell, which can cost more than on a wide face at this coverage. Only a metal atom that is added, bare or in a complex, may bond to spectators, and not if one of its ligands is their like. Any other bond to one counts as another species, and so as another step. Whether such a layer would form, or last at a process's temperature, isn't tested here.", "the_layer_alone_in_rev-vdW-DF2": {"copies_by_their_bonds": {"C to 1 Al and 2 Ni": 2, "C to 1 Al": 2, "C to 1 Al and 1 Ni": 1}}, "known_errors": ["Against 9 binding energies of H, O and small molecules on Ru, Rh and Ir, derived from measurements, the mean absolute error was 0.33 eV (29% of the mean size) in rev-vdW-DF2, 0.49 (43%) in r²SCAN+rVV10, 0.33 (29%) in optB88-vdW and 0.29 (25%) in RPBE. In rev-vdW-DF2, all of them were too strong. RPBE's error is mostly that of NH₃ and two alkanes, which it binds too weakly or not at all. In rev-vdW-DF2, 7 differences between them of over 0.2 eV (0.61 on average) were 25% off, and 100% had the right sign. So rev-vdW-DF2 missed our pass mark (0.2 eV and 25%, with differences under 50% off and 85% right in sign). Trends between faces are barely tested. No measured case had a halogen, a precursor or a large ligand, or was on Mo or a compound.", "In all 26 whole reactions that were checked against tabulated enthalpies (of metal halides, carbonyls and RuO₄), all four methods put the way from the gaseous precursor to the film too far uphill, by a mean 1.6 to 1.9 eV a molecule (47% to 57% of the mean size). Their spread doesn't show this error, and how it's shared among the steps is unknown.", "That check is of clean faces. Among spectators only two values were checked, water's binding among O on Ru and CO's barrier to burning among O on Rh (with 0.44 of a layer, against the measured 0.5), and the mean absolute error was 0.18 eV (20% of the mean size) in rev-vdW-DF2, 0.33 (37%) in r²SCAN+rVV10, 0.18 (21%) in optB88-vdW and 0.27 (30%) in RPBE. These are too few for a pass.", "A lower arrangement may exist. A fragment that is no step's reactant has seldom had such a start.", "Of 161 random states and tops on covered faces, a search twice as long from another seed found one lower by over 0.1 eV for 29 (18%), by 1.12 eV at most, and only a higher one for 25. It found one for 1 of the 2 that had none.", "In 14 random cases with no spin in the narrower cells, VASP's r²SCAN+rVV10 gave the saddles' heights over their two ends within 0.008 eV of this program's on average (1.0% of their mean size), and 0.04 eV at worst."], "search": "The learned potential PET-MAD relaxed 56 starts, and then 32 changes to the lowest. The starts brought the free molecule down onto the layer or into a hole in it, or took its poses from the clean face, so a lower form may lie behind a barrier. Another learned potential relaxed the lowest again. DFT relaxed 6 of the proposed structures.", "reaction": "Ni(CH2CHCH2)Cp(g) → Ni(CH2CHCH2)(Cp)*", "its_energy_eV": {"covered": {"rev-vdW-DF2": -0.66, "r²SCAN+rVV10": -0.72, "optB88-vdW": -0.86, "RPBE": 0.34, "range": "1.20 eV, 186% of their mean size (0.20 eV without RPBE)", "signs": "differ, but only by RPBE's"}, "clean": {"rev-vdW-DF2": -0.6, "r²SCAN+rVV10": -0.67, "optB88-vdW": -0.69, "RPBE": 0.18}}, "rise_from_the_clean_face_eV": {"rev-vdW-DF2": -0.06, "r²SCAN+rVV10": -0.05, "optB88-vdW": -0.16, "RPBE": 0.16, "range": "0.32 eV, 298% of their mean size (0.11 eV without RPBE)", "signs": "differ, but only by RPBE's"}, "in_rev-vdW-DF2": {"bonded": "no bond to the slab", "bonded_on_the_clean_face": "no bond to the slab", "bonds_to_the_slab_Å": "none, and the nearest contact is 2.75 Å", "own_bonds_Å": {"Ni1–C2": 2.0, "Ni1–C5": 1.93, "C2–C5": 1.42, "Ni1–C7": 1.99, "C5–C7": 1.42, "Ni1–C10": 2.14, "Ni1–C12": 2.15, "C10–C12": 1.41, "Ni1–C14": 2.07, "C12–C14": 1.44, "Ni1–C16": 2.1, "C14–C16": 1.43, "Ni1–C18": 2.07, "C10–C18": 1.45, "C16–C18": 1.42}, "bader_charge_e": -0.04, "bader_charges_e": {"Ni1": 0.56, "C2": -0.14, "C5": -0.08, "C7": -0.14, "C10": -0.1, "C12": -0.1, "C14": -0.12, "C16": -0.11, "C18": -0.12}, "work_function_eV": {"the_layer_alone": 4.12, "with_it": 3.84}, "wavenumbers_cm-1": "27 37 47 49 62 70 79 138 147 265 308 326 379 417 462 567 569 589 719 737 754 761 813 820 823 864 872 884 902 909 922 979 1004 1007 1039 1041 1108 1169 1207 1241 1326 1338 1363 1389 1427 1441 1457 2952 2963 3044 3077 3084 3113 3125 3133 3138 3153", "to_the_nearest_spectators_Å": ["H9–H(l) 2.44", "H19–H(l) 2.45", "H17–H(l) 2.55"], "structure_Å": "Ni1 0.00 0.00 4.09; C2 1.65 0.90 3.43; H3 1.53 1.00 2.35; H4 2.01 1.80 3.95; C5 1.89 -0.37 4.01; H6 2.42 -0.49 4.96; C7 1.18 -1.45 3.41; H8 1.16 -2.43 3.89; H9 1.02 -1.45 2.32; C10 -1.42 -0.55 5.59; H11 -1.29 -1.34 6.33; C12 -1.10 0.81 5.76; H13 -0.67 1.27 6.64; C14 -1.39 1.48 4.51; H15 -1.25 2.54 4.32; C16 -1.98 0.54 3.61; H17 -2.35 0.75 2.61; C18 -1.93 -0.73 4.25; H19 -2.26 -1.68 3.83; H(l) -1.10 -2.47 1.67; H(l) -3.73 -1.72 1.87; H(l) -2.20 3.11 1.66"}, "run_times": ["a search for a fragment's layers with the learned potential PET-MAD (128 atoms): 3,520 s on 16 vCPUs (AMD EPYC).", "anneals by molecular dynamics, and relaxations with a learned potential, and not DFT (84 atoms): 90 s on one shared H100.", "relaxations with a learned potential, and not DFT, 2 runs (84 to 103 atoms): 1 to 2 s each on one shared H100.", "rev-vdW-DF2 relaxation of a slab in our DFT code, 11 runs (84 to 103 atoms): 40 to 1,337 s each on 16 vCPUs (AMD EPYC, Intel Xeon).", "rev-vdW-DF2 single point on a slab in our DFT code, with a search for lower electronic states, 4 runs (84 to 103 atoms): 21 to 276 s each on 16 vCPUs (AMD EPYC).", "a search for a fragment's poses with the learned potential PET-MAD (83 atoms): 592 s on 16 vCPUs (AMD EPYC).", "a search for a fragment's poses among spectators with the learned potential PET-MAD (103 atoms): 427 s on 16 vCPUs (Intel Xeon).", "r²SCAN+rVV10 single point on a slab in our DFT code, with a search for lower electronic states, 2 runs (84 to 103 atoms): 91 to 199 s each on 16 vCPUs (AMD EPYC, Intel Xeon).", "optB88-vdW single point on a slab in our DFT code, with a search for lower electronic states, 2 runs (84 to 103 atoms): 43 to 148 s each on 16 vCPUs (AMD EPYC, Intel Xeon).", "RPBE single point on a slab in our DFT code, with a search for lower electronic states, 2 runs (84 to 103 atoms): 59 to 124 s each on 16 vCPUs (Intel Xeon).", "rev-vdW-DF2 force constants of an adsorbate by finite differences in our DFT code, 4 runs (103 atoms): 526 to 1,008 s each on 16 vCPUs (AMD EPYC, Intel Xeon)."]}